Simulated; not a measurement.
{"formula": "Sr3YIn4", "space_group": "P4/mmm", "property": "relaxed structure and formation energy", "method": {"name": "r²SCAN", "program": "dft", "known_error": "On alloys and other crystals with few anions or none in our tests, it missed measured formation enthalpies by 0.05 eV per atom and volumes by 1.5% on average. Its competing phases and elements may have used any of our builds. Put on one zero, their energies agreed within 0.13 meV per atom in nine of ten, but about one magnetic run in fifty ended in another state."}, "notes": ["A learned potential took the relaxation's first steps, and DFT finished it. No distortion of lower symmetry was looked for, except any that an order of spins or orbitals brings, so the crystal may be unstable against one.", "The hull is built from a list of measured and predicted phases of these elements, in the same method. Most of those were relaxed by a learned potential and then loosely by DFT, which in a few left the potential's cell as it was.", "In our tests the cohesive energies of 22 transition metals missed by 0.4 eV per atom on average, and a compound carries its elements' errors in proportion.", "The states at the Fermi level are averaged over about 0.1 eV.", "A label such as Sr1 counts that element's sites, in the structure's order.", "The formation energy is relative to fcc Sr (ferromagnetic in r²SCAN, unlike the real metal; the moments lower that metal by about 8 meV per Sr atom), hcp Y (ferromagnetic in r²SCAN, unlike the real metal; the moments lower that metal by about 40 meV per Y atom) and tetragonal In.", "Our list of phases has no other structure of this formula, so none was compared."], "structure": {"cell": {"a": 3.959, "c": 16.062}, "sites": [["Sr", "1a", 0, 0, 0], ["Sr", "2g", 0, 0, 0.2601], ["Y", "1b", 0, 0, 0.5], ["In", "2h", 0.5, 0.5, 0.1293], ["In", "2h", 0.5, 0.5, 0.3949]], "relaxed_in": "r²SCAN", "before_relaxation": {"source": "a calculated one from the Alexandria database", "space_group": "P4/mmm", "cell": {"a": 3.962, "c": 16.193}, "sites": [["Sr", "1a", 0, 0, 0], ["Sr", "2g", 0, 0, 0.2585], ["Y", "1b", 0, 0, 0.5], ["In", "2h", 0.5, 0.5, 0.1283], ["In", "2h", 0.5, 0.5, 0.393]]}}, "values": {"formation_energy_eV_per_atom": -0.556, "energy_above_hull_meV_per_atom": 22, "cohesive_energy_eV_per_atom": 2.94, "band_gap_eV": 0.0, "states_at_fermi_level_per_eV_per_atom": 0.55, "unenhanced_sommerfeld_coefficient_mJ_per_K2_per_mol_of_atoms": 1.3, "density_g_per_cm3": 5.35, "volume_Å3_per_atom": 31.47, "magnetic_order": "none", "dimensions_of_bonding": 3, "is_polar": false, "nearest_neighbours_Å": {"Y–In": 3.27, "Sr–In": 3.49}, "neighbours": {"Sr1": "8 In at 3.49 Å and 4 Sr at 3.96 Å", "Sr2": "8 In (4 at 3.50 and 4 at 3.54 Å), 1 Y at 3.85 Å and 4 Sr at 3.96 Å", "Y": "8 In at 3.27 Å and 2 Sr at 3.85 Å", "In1": "8 Sr (4 at 3.49 and 4 at 3.50 Å)", "In2": "4 Y at 3.27 Å, 1 In at 3.38 Å and 4 Sr at 3.54 Å"}, "shortest_distances_of_other_pairs_Å": {"Y–Y": 3.96}, "lowest_mixture_of_other_formulas": [{"formula": "SrIn", "space_group": "Fdd2", "share_of_atoms": 0.75, "formation_energy_eV_per_atom": -0.564, "structure_is_from": "the Materials Project"}, {"formula": "YIn", "space_group": "Cmcm", "share_of_atoms": 0.25, "formation_energy_eV_per_atom": -0.621, "structure_is_by_analogy": true}], "energy_above_that_mixture_meV_per_atom": 22}, "notes_on_the_results": {"notes": ["The YIn in the mixture lies 17 meV per atom below a measured form, which is in space group Pm-3m (COD 1539397).", "The relaxed crystal is itself among the listed phases, one from Alexandria.", "No lower state came from starting with parallel or opposed spins."]}, "run_times": {"relaxation_and_ground_state": ["The learned potential PET-MAD, first guess at the structure, which DFT may not use (8 atoms): 13 s on 4 vCPUs (Intel Xeon).", "r²SCAN single point, 9 runs (8 atoms): from 9 s (243 k-points, light settings) to 27 s (243 k-points, spin-polarised, light settings) on 4 vCPUs (AMD EPYC), summing to 2.1 min.", "r²SCAN single point, 4 runs (16 atoms, spin-polarised, light settings): from 11 s (100 k-points) to 27 s (128 k-points) on 16 vCPUs (AMD EPYC), summing to 68 s.", "r²SCAN relaxation, 2 runs (8 atoms): 9 s (196 k-points, 5 steps) and 15 s (324 k-points, 7 steps) on 16 vCPUs (AMD EPYC).", "r²SCAN single point with band energies (8 atoms, 196 k-points, bands at 111 k-points): 7 s on 16 vCPUs (AMD EPYC).", "Together these used 36 vCPU-minutes."]}}